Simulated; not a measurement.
{"material": "amorphous SiO₂/largely crystalline HfO₂ with an oxide layer of 75% Sn and 25% Mo", "family": "dipole layers between amorphous silica and largely crystalline hafnia", "design": {"dopant": "Sn", "codopant": "Mo", "share": 25}, "added_cations_1e14_per_cm2": {"Mo": 1.81, "Sn": 5.44}, "method": "Learned potentials made this structure. NEP89 quenched the two films, and PET-MAD relaxed them, and then, with every mass set to 25 u, melted the middle of the stack at 5000 K, held it at 3200 K for 4.5 ps, cooled it to 1400 K in 9 ps and then to 100 K, and relaxed it. r²SCAN at 500 eV (PAW, Γ point, dipole correction) then relaxed it for up to 12 steps, towards 0.12 eV/Å. Atoms tagged 0 stayed where the potentials put them, and those tagged 2 moved as one body. The undoped stacks' and crystalline oxides' values were calculated beforehand in the DFT code, with the same PAW files. A threshold shift is the vacuum step of a blank, which is the same stack with a layer of HfO₂, less this stack's.", "check_against_measurements": "This method missed its check: for six elements, differences between mean shifts were 0.32 V off, where 0.25 was allowed and predicting no change gives 0.44. That supports a large change's direction, and not its size. The other quantities are unchecked. No measured shift was compared for Mo. No measured shift was compared for Sn.", "limits": "There is no silicon channel, gate metal or fixed charge, and the layer was put at the interface by hand. The potentials have no explicit long-range electrostatics. PET-MAD's energies favour large dipoles more than r²SCAN's do, so it probably exaggerates differences between layers. The slab's free faces can set its gap. The melt's height is fixed by an assumed volume for each oxide, which the added thickness mostly repeats.", "note": "This is one small glass. Its step scatters from glass to glass by 0.6 to 1.2 V, depending on the layer, so only the mean of many is a prediction. A state's shares are as the DFT code divides it among the atoms, and another division would give other shares.", "zero_of_the_shifts": "The blank only adds HfO₂ to HfO₂, which should shift nothing, yet its vacuum step lies 0.26 ± 0.05 V from that of the stack with no layer, for an unknown cause. So the zero of these shifts is unsure by about that much, and those from the blank were mostly more negative than the measured ones. This layer's mean shift is negative from the blank and positive from the stack with no layer, so the calculation doesn't show which way it moves a threshold.", "threshold_shift_of_all_cells_V": {"mean": -0.128, "standard_error": 0.074, "cells": 120, "mean_from_the_stack_with_no_layer": 0.146}, "r2SCAN": {"vacuum_step_hafnia_less_silica_eV": -0.845, "slab_gap_eV": 2.397, "highest_filled_state_shares": {"Si": 0.0, "O": 0.96, "Hf": 0.04, "Sn": 0.0, "Mo": 0.0}, "lowest_empty_state_shares": {"Si": 0.02, "O": 0.56, "Hf": 0.02, "Sn": 0.36, "Mo": 0.03}, "threshold_shift_V": -1.072, "largest_force_left_eV_per_angstrom": 0.088, "dopants": {"Mo": {"effective_coordination_number": 3.93, "oxygen_bond_angstrom": 1.796, "share_of_its_oxygens_on_Si": 0.0, "share_of_its_oxygens_on_Hf": 0.56}, "Sn": {"effective_coordination_number": 4.73, "oxygen_bond_angstrom": 2.024, "share_of_its_oxygens_on_Si": 0.25, "share_of_its_oxygens_on_Hf": 0.54}}, "Si_O_Si_bridges": 45, "oxygens_on_one_Si": 6, "O_O_bonds": 0}, "structure_from_the_learned_potentials": {"cell_angstrom": [10.5, 10.5, 30.0], "elements": "Si Si O O Si O Si O O O O O Si O O O Si O O O O Si O O Si O O O O O Si O O O O O O Si O O Si O O O Si O O O O O O Si O Si O O O Si O Si Si O Si Si Si Si Si O Si O Si O O O O Hf O Hf O O Hf O O Hf Hf Hf O Hf Hf O Hf O O O O O O O O Hf Hf O O O Hf Hf O Hf O O O O O Hf O O Hf Hf O O O Hf O O O O O Hf O O O Hf Hf O O O O Hf Hf Hf O O O O O O O O O Sn O Sn O O Mo O O O O O Sn Mo Sn O O O Sn O Sn O", "tags": "11101100101010010100111100111001100011101110011100100000011110100000011022212222111112112111122221212221221222112112221111211121112221221121212111111111111111111111111111", "positions_angstrom": [[0.53, 8.275, 10.623], [0.895, 5.404, 11.041], [9.576, 7.901, 10.028], [8.092, 8.083, 7.932], [0.29, 3.114, 9.22], [7.46, 8.146, 13.627], [3.524, 4.917, 7.957], [3.116, 3.634, 7.013], [1.387, 9.445, 9.87], [4.098, 6.416, 5.465], [4.227, 3.206, 11.505], [0.769, 2.7, 6.036], [1.314, 8.331, 13.407], [2.774, 8.664, 6.435], [2.64, 6.227, 7.598], [7.578, 1.336, 9.944], [5.498, 5.743, 6.098], [0.849, 4.586, 9.624], [1.29, 6.825, 5.51], [4.812, 10.078, 6.029], [3.696, 8.446, 10.459], [4.379, 4.651, 10.752], [1.382, 6.882, 10.622], [3.333, 0.64, 10.818], [6.309, 0.128, 6.224], [5.06, 5.32, 7.604], [5.302, 8.12, 12.378], [4.023, 5.95, 11.636], [3.376, 4.568, 9.504], [6.863, 2.955, 7.667], [2.055, 2.389, 6.992], [5.136, 2.005, 9.387], [1.563, 9.78, 14.093], [10.346, 6.828, 7.851], [1.585, 2.335, 8.551], [8.13, 5.674, 8.945], [8.283, 1.291, 12.513], [7.273, 0.658, 11.409], [5.734, 1.057, 11.796], [6.619, 6.899, 6.041], [9.281, 3.743, 11.675], [10.077, 2.719, 10.663], [7.308, 6.8, 11.261], [3.594, 10.123, 8.464], [2.75, 7.057, 6.204], [9.801, 5.321, 11.509], [5.813, 4.959, 10.098], [7.356, 9.523, 11.366], [6.418, 1.572, 5.464], [9.166, 7.465, 5.61], [7.767, 4.04, 11.202], [3.431, 10.082, 6.858], [10.021, 4.987, 6.099], [7.791, 7.989, 6.324], [2.642, 0.963, 6.494], [6.151, 4.342, 5.49], [6.517, 0.387, 7.809], [3.905, 7.557, 11.803], [0.324, 8.696, 12.16], [2.988, 9.803, 9.919], [4.562, 1.721, 10.883], [9.66, 3.036, 8.019], [7.313, 5.406, 10.391], [9.029, 7.041, 8.771], [10.364, 6.546, 6.24], [6.956, 3.012, 6.034], [6.589, 1.735, 8.694], [8.534, 3.008, 5.637], [9.867, 3.431, 6.445], [2.005, 4.18, 20.266], [6.891, 8.142, 12.1], [7.341, 9.453, 5.771], [6.062, 7.314, 24.53], [8.454, 9.063, 22.522], [3.254, 0.313, 24.477], [2.612, 1.796, 20.443], [5.733, 2.064, 22.719], [9.871, 0.31, 23.008], [6.061, 0.314, 24.53], [3.205, 9.064, 22.52], [7.883, 3.957, 17.327], [3.845, 2.235, 15.708], [8.733, 0.691, 18.441], [3.76, 9.118, 20.299], [0.01, 0.975, 17.463], [7.206, 9.063, 24.107], [4.281, 7.201, 20.947], [8.697, 1.848, 20.26], [4.62, 7.313, 23.003], [9.761, 0.255, 20.93], [0.376, 9.098, 20.37], [6.925, 0.924, 20.199], [7.288, 5.888, 17.141], [5.733, 5.563, 22.718], [3.204, 2.064, 22.521], [0.812, 0.31, 24.533], [3.204, 5.566, 22.521], [2.857, 8.143, 16.042], [8.502, 3.814, 24.482], [5.58, 2.319, 19.354], [1.958, 5.56, 24.108], [6.061, 3.814, 24.532], [0.482, 9.062, 22.72], [6.842, 6.015, 19.972], [7.207, 5.562, 24.108], [1.957, 2.061, 24.108], [3.885, 5.108, 15.622], [7.206, 2.062, 24.108], [0.812, 3.811, 24.536], [3.253, 3.813, 24.476], [9.741, 2.982, 17.512], [9.804, 7.336, 20.871], [8.454, 2.064, 22.523], [8.668, 5.732, 20.405], [0.761, 1.972, 19.254], [3.254, 7.314, 24.479], [9.87, 7.311, 23.008], [4.621, 3.814, 23.004], [8.351, 7.845, 18.435], [9.668, 3.823, 20.748], [1.954, 10.392, 20.556], [0.498, 3.95, 18.896], [0.482, 5.561, 22.721], [9.449, 5.314, 18.56], [3.653, 2.139, 18.875], [4.712, 3.739, 20.797], [0.481, 2.062, 22.723], [1.955, 8.607, 17.743], [5.904, 8.708, 19.64], [1.831, 0.114, 16.841], [0.814, 7.311, 24.533], [1.958, 9.06, 24.107], [9.87, 3.811, 23.009], [7.362, 0.451, 15.255], [8.503, 7.314, 24.482], [8.503, 0.312, 24.48], [4.375, 0.534, 20.857], [6.002, 6.965, 18.472], [4.621, 0.315, 23.005], [7.092, 9.911, 18.645], [5.732, 9.064, 22.717], [3.651, 9.326, 18.388], [8.454, 5.565, 22.523], [4.305, 5.977, 18.561], [1.5, 4.886, 12.448], [0.363, 7.162, 17.278], [0.624, 7.12, 14.235], [5.896, 3.223, 17.444], [5.868, 0.733, 17.843], [5.799, 1.656, 16.061], [1.936, 7.921, 19.751], [8.698, 1.818, 14.377], [7.423, 2.947, 15.478], [7.527, 3.308, 19.283], [9.144, 6.968, 16.986], [2.03, 4.152, 17.544], [10.084, 1.134, 15.523], [9.426, 5.389, 15.713], [9.527, 3.513, 13.311], [8.706, 8.236, 15.862], [0.23, 5.19, 14.087], [2.903, 3.81, 16.007], [3.03, 9.973, 15.376], [2.79, 7.871, 12.899], [4.962, 10.352, 15.096], [0.226, 9.589, 18.451], [6.77, 9.057, 15.211], [1.487, 3.819, 14.919], [3.6, 5.404, 20.338], [6.282, 8.623, 17.052]]}, "structure_after_r2SCAN": {"cell_angstrom": [10.5, 10.5, 30.0], "elements": "Si Si O O Si O Si O O O O O Si O O O Si O O O O Si O O Si O O O O O Si O O O O O O Si O O Si O O O Si O O O O O O Si O Si O O O Si O Si Si O Si Si Si Si Si O Si O Si O O O O Hf O Hf O O Hf O O Hf Hf Hf O Hf Hf O Hf O O O O O O O O Hf Hf O O O Hf Hf O Hf O O O O O Hf O O Hf Hf O O O Hf O O O O O Hf O O O Hf Hf O O O O Hf Hf Hf O O O O O O O O O Sn O Sn O O Mo O O O O O Sn Mo Sn O O O Sn O Sn O", "tags": "11101100101010010100111100111001100011101110011100100000011110100000011022212222111112112111122221212221221222112112221111211121112221221121212111111111111111111111111111", "positions_angstrom": [[0.579, 8.251, 10.616], [1.019, 5.388, 10.902], [9.612, 7.899, 10.024], [8.092, 8.083, 7.932], [0.305, 3.124, 9.177], [7.715, 8.03, 13.423], [3.524, 4.917, 7.957], [3.116, 3.634, 7.013], [1.465, 9.435, 9.926], [4.098, 6.416, 5.465], [4.254, 3.147, 11.51], [0.769, 2.7, 6.036], [1.499, 8.219, 13.324], [2.774, 8.664, 6.435], [2.64, 6.227, 7.598], [7.63, 1.378, 9.905], [5.498, 5.743, 6.098], [0.835, 4.626, 9.472], [1.29, 6.825, 5.51], [4.812, 10.078, 6.029], [3.845, 8.386, 10.35], [4.46, 4.567, 10.728], [1.452, 6.882, 10.515], [3.451, 0.541, 10.884], [6.309, 0.128, 6.224], [5.06, 5.32, 7.604], [5.419, 8.177, 12.351], [4.291, 5.924, 11.571], [3.399, 4.58, 9.516], [6.863, 2.955, 7.667], [2.055, 2.389, 6.992], [5.143, 1.958, 9.4], [1.902, 9.647, 13.987], [10.346, 6.828, 7.851], [1.585, 2.335, 8.551], [8.13, 5.674, 8.945], [8.479, 1.204, 12.418], [7.387, 0.653, 11.358], [5.868, 1.078, 11.808], [6.619, 6.899, 6.041], [9.437, 3.756, 11.664], [10.164, 2.724, 10.623], [7.27, 6.776, 11.132], [3.594, 10.123, 8.464], [2.75, 7.057, 6.204], [9.983, 5.318, 11.528], [5.909, 4.717, 10.045], [7.419, 9.521, 11.241], [6.418, 1.572, 5.464], [9.166, 7.465, 5.61], [7.908, 4.078, 11.274], [3.431, 10.082, 6.858], [10.021, 4.987, 6.099], [7.791, 7.989, 6.324], [2.642, 0.963, 6.494], [6.151, 4.342, 5.49], [6.517, 0.387, 7.809], [4.095, 7.518, 11.7], [0.404, 8.613, 12.175], [3.071, 9.754, 9.93], [4.638, 1.668, 10.918], [9.66, 3.036, 8.019], [7.342, 5.338, 10.368], [9.029, 7.041, 8.771], [10.364, 6.546, 6.24], [6.956, 3.012, 6.034], [6.589, 1.735, 8.694], [8.534, 3.008, 5.637], [9.867, 3.431, 6.445], [2.779, 3.825, 20.04], [6.994, 8.135, 11.984], [7.341, 9.453, 5.771], [6.887, 6.987, 24.267], [9.28, 8.736, 22.26], [4.08, -0.014, 24.215], [3.351, 1.479, 20.197], [6.558, 1.736, 22.456], [10.696, -0.018, 22.745], [6.887, -0.013, 24.268], [4.03, 8.737, 22.258], [8.614, 3.762, 17.144], [4.566, 2.262, 15.437], [9.477, 0.429, 18.191], [4.506, 8.829, 20.04], [0.724, 0.736, 17.208], [8.031, 8.736, 23.845], [5.067, 6.884, 20.638], [9.503, 1.565, 20.014], [5.445, 6.986, 22.741], [10.55, -0.043, 20.668], [1.108, 8.778, 20.104], [7.72, 0.66, 19.985], [7.97, 5.697, 17.052], [6.558, 5.236, 22.455], [4.029, 1.737, 22.258], [1.638, -0.017, 24.271], [4.029, 5.239, 22.258], [3.477, 7.915, 15.698], [9.328, 3.487, 24.219], [6.34, 2.052, 19.205], [2.783, 5.233, 23.846], [6.887, 3.487, 24.269], [1.308, 8.735, 22.458], [7.616, 5.841, 19.796], [8.032, 5.235, 23.846], [2.782, 1.734, 23.846], [4.526, 5.128, 15.379], [8.032, 1.735, 23.846], [1.637, 3.484, 24.274], [4.078, 3.486, 24.214], [10.465, 2.753, 17.306], [10.592, 6.984, 20.61], [9.279, 1.737, 22.261], [9.416, 5.397, 20.182], [1.513, 1.697, 18.964], [4.079, 6.986, 24.217], [10.695, 6.984, 22.746], [5.446, 3.487, 22.741], [9.085, 7.77, 18.207], [10.499, 3.512, 20.496], [2.713, 10.07, 20.305], [1.242, 3.694, 18.669], [1.307, 5.234, 22.459], [10.21, 5.094, 18.333], [4.41, 1.878, 18.663], [5.518, 3.471, 20.565], [1.307, 1.734, 22.461], [2.665, 8.348, 17.473], [6.624, 8.508, 19.48], [2.561, -0.086, 16.599], [1.639, 6.984, 24.27], [2.784, 8.733, 23.845], [10.695, 3.484, 22.746], [7.925, 0.242, 15.139], [9.328, 6.986, 24.22], [9.328, -0.015, 24.218], [5.154, 0.247, 20.575], [6.649, 6.736, 18.363], [5.447, -0.012, 22.743], [7.819, 9.672, 18.453], [6.557, 8.737, 22.455], [4.392, 8.974, 18.114], [9.279, 5.238, 22.261], [5.031, 5.619, 18.314], [1.768, 4.782, 12.196], [0.969, 7.008, 16.944], [0.906, 6.947, 14.12], [6.622, 3.014, 17.338], [6.581, 0.498, 17.654], [6.398, 1.508, 15.95], [2.653, 7.607, 19.453], [9.213, 1.594, 14.219], [8.022, 2.756, 15.331], [8.305, 3.098, 19.132], [9.736, 6.801, 16.766], [2.752, 4.046, 17.305], [10.677, 0.948, 15.277], [9.951, 5.101, 15.586], [9.873, 3.39, 13.216], [9.212, 7.977, 15.576], [0.672, 4.996, 13.948], [3.582, 3.793, 15.735], [3.57, 9.739, 15.032], [2.917, 7.747, 12.722], [5.496, 10.211, 14.932], [0.99, 9.352, 18.203], [7.258, 8.881, 15.092], [2.141, 3.796, 14.664], [4.34, 5.08, 20.097], [6.891, 8.373, 16.914]]}, "run_times": ["melt and quench of 2 cells with the learned potential PET-MAD, 64 runs (170 atoms): 3,435 to 5,877 s each on 4 vCPUs (AMD EPYC, Intel Xeon).", "r²SCAN relaxation, 128 runs (170 atoms): 149 to 1,060 s each on 16 vCPUs (AMD EPYC, Intel Xeon).", "HSE06 single point, 3 runs (170 atoms): 478 to 799 s each on 16 vCPUs (AMD EPYC, Intel Xeon)."]}